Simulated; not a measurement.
{"formula": "AgVP2O7", "space_group": "P2_1/c", "property": "band gap", "method": {"name": "HSE06, without phonons or spin–orbit coupling", "program": "dft", "known_error": "In our tests on seven magnetic oxides of Ti or V, HSE06's gap was 0.9 to 2.2 eV wider than the measured one."}, "notes": ["The least direct gap is taken within one spin.", "HSE06's band edges were sought on its k-mesh, at points where the ground state's bands lie at or near their edges, and where its own levels pointed to a narrower gap. So a place that symmetry doesn't fix is usually taken from those bands, and is only rough.", "Excitations within a partly filled d shell can absorb light far below this gap.", "Coordinates of k are in the reciprocal axes of the conventional cell.", "The remaining notes are on the crystal's structure and ground state.", "r²SCAN+U can choose the wrong magnetic order, or give one to a crystal that really has none."], "values": {"band_gap_eV": 3.22, "gap_type": "indirect, but nearly direct", "valence_top_at": "Γ", "conduction_bottom_at": "near k = (0.24, 0, −0.54)", "least_direct_gap_eV": 3.24, "least_direct_gap_at": "Γ", "sizes_of_the_largest_moments_within_atomic_spheres_μB": {"V": 1.55}}, "structure": {"cell": {"a": 7.354, "b": 8.051, "c": 9.603, "beta": 111.98}, "sites": [["Ag", "4e", 0.203, 0.0281, 0.1855], ["V", "4e", 0.2386, 0.0071, 0.7491], ["P", "4e", 0.1747, 0.7077, 0.953], ["P", "4e", 0.4245, 0.2455, 0.0431], ["O", "4e", 0.0346, 0.586, 0.8441], ["O", "4e", 0.1396, 0.6121, 0.4003], ["O", "4e", 0.1873, 0.693, 0.1141], ["O", "4e", 0.318, 0.2047, 0.8778], ["O", "4e", 0.3087, 0.1366, 0.5974], ["O", "4e", 0.3807, 0.6543, 0.9443], ["O", "4e", 0.4913, 0.0898, 0.1416]], "relaxed_in": "r²SCAN+U (U = 1 eV on V)", "starting_structure": "a calculated one from the Materials Project"}, "ground_state": {"method": "r²SCAN+U", "program": "dft", "energy_above_hull_meV_per_atom": 0, "band_gap_eV": 1.63, "magnetic_order": "ferromagnetic"}, "notes_on_the_results": {"notes": ["Both edges belong to the majority spin."]}, "run_times": {"this_property": ["HSE06 single point with band energies (44 atoms, 20 k-points, bands at 8 k-points, spin-polarised): 2.6 min on 32 vCPUs (AMD EPYC)."]}}